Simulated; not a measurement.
{"formula": "Y3Pd2AgIn3", "space_group": "P-62m", "property": "Bader charges", "method": {"name": "r²SCAN, with Bader's analysis of the density", "program": "our DFT code", "known_error": "In our tests on over 100 crystals, our DFT code's and VASP's mean charges of an element differed by 0.01 e in the median, and by about 0.3 e at most, in perchlorates, where our DFT code's match a calculation with all the electrons."}, "notes": ["A Bader charge is not an oxidation state: in a salt it's usually smaller, and in an alloy it also counts how the atoms share the space.", "Our own script averages the atoms' charges, and gives any maximum of the density on a bond between two like atoms of a non-metal or metalloid to those atoms.", "Electrons between the atoms, as in an electride, count as an atom's unless the density has a maximum there."], "values": {"mean_charges_e": {"Y": 1.68, "Pd": -1.52, "Ag": -0.88, "In": -0.37}, "mean_basin_volumes_Å3": {"Y": 16.1, "Pd": 26.7, "Ag": 22.6, "In": 25.0}}, "structure": {"cell": {"a": 7.822, "c": 3.765}, "sites": [["Y", "3f", 0.4078, 0, 0], ["Pd", "2d", "1/3", "2/3", 0.5], ["Ag", "1a", 0, 0, 0], ["In", "3g", 0.7312, 0, 0.5]], "relaxed_in": "r²SCAN", "starting_structure": "a calculated one from the Open Quantum Materials Database"}, "ground_state": {"method": "r²SCAN", "program": "our DFT code", "energy_above_hull_meV_per_atom": 0, "magnetic_order": "none"}, "run_times": {"this_property": ["Our DFT code, r²SCAN single point with Bader charges (9 atoms, 637 k-points): 30 s on 4 vCPUs (AMD EPYC)."]}}